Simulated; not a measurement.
{"formula": "BaSrPuO6", "space_group": "P312", "property": "relaxed structure and formation energy", "method": {"name": "r²SCAN", "program": "dft", "known_error": "On compounds of Pa to Cm in our tests, with or without rVV10, it missed over 50 measured formation enthalpies by 0.07 to 0.08 eV per atom and 147 volumes by 2.2% on average."}, "notes": ["A learned potential took the relaxation's first steps, and DFT finished it. No distortion of lower symmetry was looked for, except any that an order of spins or orbitals brings, so the crystal may be unstable against one.", "The values with spin–orbit coupling rest on a further run, with no atom moved. All the others leave it out. With Pa to Cm we haven't tested the coupling's effect on the formation energy against measurement, and it can differ much between functionals and between programs.", "The hull is built from a list of measured and predicted phases of these elements, in the same method. Most of those were relaxed by a learned potential and then loosely by DFT, which in a few left the potential's cell as it was.", "In our tests the cohesive energies of Th to Cm missed by up to 1 eV per atom.", "The density takes Pu's mass number as 244.", "The formation energy is relative to bcc Ba, fcc Sr (ferromagnetic in r²SCAN, unlike the real metal; the moments lower that metal by about 8 meV per Sr atom), distorted δ-Pu (not its usual form, antiferromagnetic in r²SCAN, unlike the real metal) and O₂ molecules.", "Our list of phases has no other structure of this formula, so none was compared.", "Plutonium has no stable isotope, so this crystal is radioactive.", "Its two gaps alone don't show whether spin–orbit coupling has inverted the bands.", "Where empty 5f levels set the gap, that in r²SCAN can be far narrower than a hybrid functional's, and we haven't tested it against measurement.", "With spin–orbit coupling a gap in r²SCAN is usually too narrow, unless the bands are inverted, so it needn't be nearer the real one than the gap without."], "caution": "Some of these results are doubtful; see the notes after them.", "structure": {"cell": {"a": 6.075, "c": 5.177}, "sites": [["Ba", "1a", 0, 0, 0], ["Sr", "1d", "1/3", "2/3", 0.5], ["Pu", "1f", "2/3", "1/3", 0.5], ["O", "6l", 0.3999, 0.0594, 0.7074]], "relaxed_in": "r²SCAN", "before_relaxation": {"source": "a calculated one from the Alexandria database", "space_group": "P312", "cell": {"a": 6.114, "c": 5.296}, "sites": [["Ba", "1a", 0, 0, 0], ["Sr", "1d", "1/3", "2/3", 0.5], ["Pu", "1f", "2/3", "1/3", 0.5], ["O", "6l", 0.3996, 0.0587, 0.7058]]}}, "values": {"formation_energy_eV_per_atom": -2.561, "energy_above_hull_meV_per_atom": 162, "cohesive_energy_eV_per_atom": 5.24, "band_gap_eV": 0.66, "gap_is_direct": false, "least_direct_gap_eV": 0.71, "density_g_per_cm3": 5.67, "volume_Å3_per_atom": 18.38, "magnetic_order": "none", "formation_energy_with_spin_orbit_eV_per_atom": -2.648, "band_gap_with_spin_orbit_eV": 0.39, "least_direct_gap_with_spin_orbit_eV": 0.39, "dimensions_of_bonding": 3, "is_polar": false, "nearest_neighbours_Å": {"Pu–O": 1.96, "Sr–O": 2.46, "Ba–O": 2.73}, "neighbours": {"Ba": "6 O at 2.73 Å [BaO₆ octahedron, angles 79 to 98°]", "Sr": "6 O at 2.46 Å", "Pu": "6 O at 1.96 Å [PuO₆ octahedron, angles 85 to 93°]", "O": "1 Pu at 1.96 Å, 1 Sr at 2.46 Å and 1 Ba at 2.73 Å"}, "shortest_distances_of_other_pairs_Å": {"Sr–Pu": 3.51}, "lowest_mixture_of_other_formulas": [{"formula": "BaSr4Pu3O14", "space_group": "Cmce", "share_of_atoms": 0.407, "formation_energy_eV_per_atom": -3.06, "structure_is_by_analogy": true}, {"formula": "Ba2SrPuO6", "space_group": "P2_1/c", "share_of_atoms": 0.37, "formation_energy_eV_per_atom": -3.07, "structure_is_by_analogy": true}, {"formula": "O2", "space_group": "C2/m", "share_of_atoms": 0.111, "formation_energy_eV_per_atom": -0.028, "structure_is_from": "the Materials Project"}, {"formula": "BaPuO4", "space_group": "Pbcm", "share_of_atoms": 0.111, "formation_energy_eV_per_atom": -3.025, "structure_is_by_analogy": true}], "energy_above_that_mixture_meV_per_atom": 162}, "notes_on_the_results": {"notes": ["With a gap as narrow as this crystal's, r²SCAN can put the wrong valley lowest, as it does in Ge.", "Through its 6 O, Ba shares corners with 6 Sr and 6 Pu. Through its 6 O, Sr shares edges with 3 Pu, and corners with 6 Ba. Through its 6 O, Pu shares edges with 3 Sr, and corners with 6 Ba.", "No moments survive from a start with parallel spins. The first, coarse run had moments, which died in the relaxation.", "The band gap is indirect, from Γ to A. The least direct gap lies at Γ."]}, "run_times": {"relaxation_and_ground_state": ["The learned potential PET-OMat, first guess at the structure, which DFT may not use (9 atoms): 10 s on 4 vCPUs (AMD EPYC).", "r²SCAN single point, 4 runs (9 atoms): from 13 s (80 k-points) to 39 s (80 k-points, spin-polarised) on 4 vCPUs (Intel Xeon), summing to 1.7 min.", "r²SCAN single point (9 atoms, 80 k-points, spin-polarised): 17 s on 16 vCPUs (Intel Xeon).", "r²SCAN relaxation, 2 runs (9 atoms, 252 k-points, spin-polarised, 6 steps): 75 s to 1.8 min each on 16 vCPUs (Intel Xeon).", "r²SCAN single point with band energies, 2 runs (9 atoms, 150 k-points): 17 s (bands at 6 k-points) and 20 s (bands at 96 k-points) on 4 vCPUs (Intel Xeon).", "r²SCAN+SOC single point with band energies (9 atoms, 80 k-points, bands at 9 k-points): 57 s on 4 vCPUs (Intel Xeon).", "r²SCAN+SOC single point with band energies (9 atoms, 80 k-points, with a search for the band edges over many further k-points): 1.9 min on 16 vCPUs (Intel Xeon).", "Together these used 99 vCPU-minutes."]}}